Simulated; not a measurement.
{"formula": "Be4H7Cl", "space_group": "Pmn2_1", "property": "orbital make-up of the electronic states", "method": {"name": "r²SCAN, with Löwdin's projections of the states", "program": "our DFT code", "known_error": "In our tests on 61 crystals, our DFT code and VASP agreed within 0.05 eV on a centre and 1 point on a share nine times in ten, but another choice of orbitals often changes a share by 10 to 60% of itself, and typically moves a centre by 0.1 eV, or by 0.3 for an early metal's d and 0.7 for a metal's p."}, "notes": ["Our DFT code projects the states on free atoms' orbitals, made orthogonal by Löwdin's method, and our own script averages over energy, so counts and shares are approximate.", "A shell's centre is the mean energy of the middle 80% of its filled states, over all its element's atoms, and its marks are the means around their 10% and 90% points. Its count includes its share of the bonds, so a formally empty shell has one too.", "Energies are from the valence-band top, and states are counted down to −12 eV, or −17 for Cl 3p. A shell may have gaps between its marks, so its centre is a mean and needn't be a level. Weight in a distant band can pull a mark far out, and the centre too.", "The shares of the highest filled and the lowest empty state are means over any states that are degenerate with them. Those within 0.3 eV can differ, since a flatter band nearby can outweigh that state.", "The remaining notes are on the crystal's structure and ground state.", "The gap in r²SCAN is typically 20 to 30% too narrow, by our tests."], "caution": "Some of these results are doubtful; see the notes after them.", "values": {"filled_shells": {"H 1s": {"electrons_per_atom": 1.1, "centre_eV": -2.22, "lower_mark_eV": -5.0, "upper_mark_eV": -0.6}, "Cl 3p": {"electrons_per_atom": 5.3, "centre_eV": -1.64, "lower_mark_eV": -3.9, "upper_mark_eV": -0.2}}, "shares_within_0.3_eV_of_the_valence_band_top_percent": {"Cl 3p": 57, "H 1s": 28, "the rest": 15}, "shares_within_0.3_eV_of_the_conduction_band_bottom_percent": {"H 1s": 8, "Cl 3p": 2, "the rest": 90}, "shares_of_the_highest_filled_state_percent": {"Cl 3p": 58, "H 1s": 29, "the rest": 14}, "shares_of_the_lowest_empty_state_percent": {"H 1s": 6, "Cl 3p": 2, "the rest": 92}}, "structure": {"cell": {"a": 11.802, "b": 4.658, "c": 4.25}, "sites": [["Be", "4b", 0.0934, 0.0046, 0], ["Be", "4b", 0.2468, 0.6669, 0.2916], ["H", "2a", 0, 0.8613, 0.838], ["H", "4b", 0.1437, 0.8002, 0.2046], ["H", "4b", 0.1643, 0.1274, 0.7657], ["H", "4b", 0.2234, 0.5807, 0.6094], ["Cl", "2a", 0, 0.2842, 0.2526]], "relaxed_in": "r²SCAN", "starting_structure": "a calculated one from the Alexandria database"}, "ground_state": {"method": "r²SCAN", "program": "our DFT code", "energy_above_hull_meV_per_atom": 29, "magnetic_order": "none"}, "notes_on_the_results": {"notes": ["The rest of the states lies in shells that aren't named, such as most elements' outer s, or in no orbital, as between the atoms. At the conduction-band bottom it is so large that the named shells are a poor description."]}, "run_times": {"this_property": ["Our DFT code, r²SCAN single point with density of states (24 atoms, 108 k-points, 780-point k-mesh for the density of states): 25 s on 16 vCPUs (Intel Xeon)."]}}